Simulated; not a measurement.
{"series": "Responses to fields and strains: AlN with n Mg on cation sites and n Hf on cation sites, in a cell of 48 formula units, with the dopants in quasi-random arrangement 4, stress-free", "what_changes": "the number n", "about": "These values are gathered from the members' own records, and the series may have further members that aren't given here. A pair of members is compared in the methods that have both. The methods disagree on it if two put it in opposite orders, each by more than any stated margin, and it's otherwise too close to tell if one is within that margin. Signs are counted likewise. A percentage is null where the mean size is within the margin. Agreement between methods doesn't show that they're right.", "quantities": [{"quantity": "the wurtzite phase's static permittivity along c", "methods_and_checks": ["DFT, for one domain at 0 K, from structures that the learned potential PET-MAD proposed. Each functional has its own relaxations. Against measurements, the static permittivity of stress-free cells in r²SCAN+rVV10 had errors of −35 to +15% (9 values) in AlN and its alloys."], "members": [{"member": "n = 0 (Al48N48)", "r²SCAN+rVV10": 9.15, "r²SCAN": 9.17, "PBEsol": 9.79, "LDA": 9.53, "HSE06": 9.15}, {"member": "n = 6 (Al36Mg6Hf6N48)", "r²SCAN+rVV10": 10.62, "r²SCAN": 10.61, "PBEsol": 11.33, "LDA": 11.1, "HSE06": 10.64}, {"member": "n = 12 (Al24Mg12Hf12N48)", "r²SCAN+rVV10": 13.09, "r²SCAN": 12.99, "PBEsol": 14.19, "LDA": 14.03, "HSE06": 13.1}], "agreement": {"margin": 0.05, "all methods": {"on_each_member's_sign": {"agree": 3, "disagree": 0}, "on_each_pair's_order": {"agree": 3, "disagree": 0}}, "r²SCAN against r²SCAN+rVV10": {"on_each_member's_sign": {"agree": 3, "disagree": 0}, "on_each_pair's_order": {"agree": 3, "disagree": 0}, "mean_difference": -0.03, "mean_absolute_difference_as_percent_of_the_mean_size": 0.4, "mean_absolute_difference_in_changes_between_members_as_percent_of_their_mean_size": 3.0}, "PBEsol against r²SCAN+rVV10": {"on_each_member's_sign": {"agree": 3, "disagree": 0}, "on_each_pair's_order": {"agree": 3, "disagree": 0}, "mean_difference": 0.817, "mean_absolute_difference_as_percent_of_the_mean_size": 7.5, "mean_absolute_difference_in_changes_between_members_as_percent_of_their_mean_size": 11.7}, "LDA against r²SCAN+rVV10": {"on_each_member's_sign": {"agree": 3, "disagree": 0}, "on_each_pair's_order": {"agree": 3, "disagree": 0}, "mean_difference": 0.6, "mean_absolute_difference_as_percent_of_the_mean_size": 5.5, "mean_absolute_difference_in_changes_between_members_as_percent_of_their_mean_size": 14.2}, "HSE06 against r²SCAN+rVV10": {"on_each_member's_sign": {"agree": 3, "disagree": 0}, "on_each_pair's_order": {"agree": 3, "disagree": 0}, "mean_difference": 0.01, "mean_absolute_difference_as_percent_of_the_mean_size": 0.1, "mean_absolute_difference_in_changes_between_members_as_percent_of_their_mean_size": 0.5}}}, {"quantity": "the wurtzite phase's e33, in C/m²", "methods_and_checks": ["DFT, for one domain at 0 K, from structures that the learned potential PET-MAD proposed. Each functional has its own relaxations. Against measurements, the constants e of stress-free cells in r²SCAN+rVV10 had errors of −13 to +24% (14 values) in AlN and its alloys."], "members": [{"member": "n = 0 (Al48N48)", "r²SCAN+rVV10": 1.51, "r²SCAN": 1.46, "PBEsol": 1.59, "LDA": 1.64, "HSE06": 1.53}, {"member": "n = 6 (Al36Mg6Hf6N48)", "r²SCAN+rVV10": 2.0, "r²SCAN": 1.92, "PBEsol": 2.06, "LDA": 2.16, "HSE06": 2.03}, {"member": "n = 12 (Al24Mg12Hf12N48)", "r²SCAN+rVV10": 2.78, "r²SCAN": 2.67, "PBEsol": 2.93, "LDA": 3.07, "HSE06": 2.79}], "agreement": {"margin": 0.015, "all methods": {"on_each_member's_sign": {"agree": 3, "disagree": 0}, "on_each_pair's_order": {"agree": 3, "disagree": 0}}, "r²SCAN against r²SCAN+rVV10": {"on_each_member's_sign": {"agree": 3, "disagree": 0}, "on_each_pair's_order": {"agree": 3, "disagree": 0}, "mean_difference": -0.08, "mean_absolute_difference_as_percent_of_the_mean_size": 3.8, "mean_absolute_difference_in_changes_between_members_as_percent_of_their_mean_size": 4.7}, "PBEsol against r²SCAN+rVV10": {"on_each_member's_sign": {"agree": 3, "disagree": 0}, "on_each_pair's_order": {"agree": 3, "disagree": 0}, "mean_difference": 0.0967, "mean_absolute_difference_as_percent_of_the_mean_size": 4.6, "mean_absolute_difference_in_changes_between_members_as_percent_of_their_mean_size": 7.1}, "LDA against r²SCAN+rVV10": {"on_each_member's_sign": {"agree": 3, "disagree": 0}, "on_each_pair's_order": {"agree": 3, "disagree": 0}, "mean_difference": 0.193, "mean_absolute_difference_as_percent_of_the_mean_size": 9.2, "mean_absolute_difference_in_changes_between_members_as_percent_of_their_mean_size": 12.6}, "HSE06 against r²SCAN+rVV10": {"on_each_member's_sign": {"agree": 3, "disagree": 0}, "on_each_pair's_order": {"agree": 3, "disagree": 0}, "mean_difference": 0.02, "mean_absolute_difference_as_percent_of_the_mean_size": 1.0, "mean_absolute_difference_in_changes_between_members_as_percent_of_their_mean_size": 1.6}}}, {"quantity": "the wurtzite phase's d33 with its plane clamped, in pm/V", "methods_and_checks": ["DFT, for one domain at 0 K, from structures that the learned potential PET-MAD proposed. Each functional has its own relaxations. Against measurements, the constants d of stress-free cells in r²SCAN+rVV10 had errors of −22 to +28% (9 values) in AlN and its alloys."], "members": [{"member": "n = 0 (Al48N48)", "r²SCAN+rVV10": 3.92, "r²SCAN": 3.81, "PBEsol": 4.48, "LDA": 4.43, "HSE06": 4.02}, {"member": "n = 6 (Al36Mg6Hf6N48)", "r²SCAN+rVV10": 7.41, "r²SCAN": 7.08, "PBEsol": 8.33, "LDA": 8.44, "HSE06": 7.66}, {"member": "n = 12 (Al24Mg12Hf12N48)", "r²SCAN+rVV10": 15.86, "r²SCAN": 14.87, "PBEsol": 19.03, "LDA": 19.62, "HSE06": 16.15}], "agreement": {"margin": 0.05, "all methods": {"on_each_member's_sign": {"agree": 3, "disagree": 0}, "on_each_pair's_order": {"agree": 3, "disagree": 0}}, "r²SCAN against r²SCAN+rVV10": {"on_each_member's_sign": {"agree": 3, "disagree": 0}, "on_each_pair's_order": {"agree": 3, "disagree": 0}, "mean_difference": -0.477, "mean_absolute_difference_as_percent_of_the_mean_size": 5.3, "mean_absolute_difference_in_changes_between_members_as_percent_of_their_mean_size": 7.4}, "PBEsol against r²SCAN+rVV10": {"on_each_member's_sign": {"agree": 3, "disagree": 0}, "on_each_pair's_order": {"agree": 3, "disagree": 0}, "mean_difference": 1.55, "mean_absolute_difference_as_percent_of_the_mean_size": 17.1, "mean_absolute_difference_in_changes_between_members_as_percent_of_their_mean_size": 21.9}, "LDA against r²SCAN+rVV10": {"on_each_member's_sign": {"agree": 3, "disagree": 0}, "on_each_pair's_order": {"agree": 3, "disagree": 0}, "mean_difference": 1.77, "mean_absolute_difference_as_percent_of_the_mean_size": 19.5, "mean_absolute_difference_in_changes_between_members_as_percent_of_their_mean_size": 27.2}, "HSE06 against r²SCAN+rVV10": {"on_each_member's_sign": {"agree": 3, "disagree": 0}, "on_each_pair's_order": {"agree": 3, "disagree": 0}, "mean_difference": 0.213, "mean_absolute_difference_as_percent_of_the_mean_size": 2.4, "mean_absolute_difference_in_changes_between_members_as_percent_of_their_mean_size": 1.6}}}, {"quantity": "the wurtzite phase's thickness coupling kt², in %", "methods_and_checks": ["DFT, for one domain at 0 K, from structures that the learned potential PET-MAD proposed. Each functional has its own relaxations. Against measurements, the coupling of stress-free cells in r²SCAN+rVV10 had errors of −4 to +94% (7 values) in AlN and its alloys."], "members": [{"member": "n = 0 (Al48N48)", "r²SCAN+rVV10": 6.8, "r²SCAN": 6.4, "PBEsol": 7.6, "LDA": 7.9, "HSE06": 7.1}, {"member": "n = 6 (Al36Mg6Hf6N48)", "r²SCAN+rVV10": 13.6, "r²SCAN": 12.7, "PBEsol": 14.6, "LDA": 15.6, "HSE06": 14.2}, {"member": "n = 12 (Al24Mg12Hf12N48)", "r²SCAN+rVV10": 27.6, "r²SCAN": 25.6, "PBEsol": 30.7, "LDA": 32.7, "HSE06": 28.0}], "agreement": {"margin": 0.15, "all methods": {"on_each_member's_sign": {"agree": 3, "disagree": 0}, "on_each_pair's_order": {"agree": 3, "disagree": 0}}, "r²SCAN against r²SCAN+rVV10": {"on_each_member's_sign": {"agree": 3, "disagree": 0}, "on_each_pair's_order": {"agree": 3, "disagree": 0}, "mean_difference": -1.1, "mean_absolute_difference_as_percent_of_the_mean_size": 6.9, "mean_absolute_difference_in_changes_between_members_as_percent_of_their_mean_size": 7.7}, "PBEsol against r²SCAN+rVV10": {"on_each_member's_sign": {"agree": 3, "disagree": 0}, "on_each_pair's_order": {"agree": 3, "disagree": 0}, "mean_difference": 1.63, "mean_absolute_difference_as_percent_of_the_mean_size": 10.2, "mean_absolute_difference_in_changes_between_members_as_percent_of_their_mean_size": 11.1}, "LDA against r²SCAN+rVV10": {"on_each_member's_sign": {"agree": 3, "disagree": 0}, "on_each_pair's_order": {"agree": 3, "disagree": 0}, "mean_difference": 2.73, "mean_absolute_difference_as_percent_of_the_mean_size": 17.1, "mean_absolute_difference_in_changes_between_members_as_percent_of_their_mean_size": 19.2}, "HSE06 against r²SCAN+rVV10": {"on_each_member's_sign": {"agree": 3, "disagree": 0}, "on_each_pair's_order": {"agree": 3, "disagree": 0}, "mean_difference": 0.433, "mean_absolute_difference_as_percent_of_the_mean_size": 2.7, "mean_absolute_difference_in_changes_between_members_as_percent_of_their_mean_size": 1.4}}}, {"quantity": "the wurtzite phase's C33, in GPa", "methods_and_checks": ["DFT, for one domain at 0 K, from structures that the learned potential PET-MAD proposed. Each functional has its own relaxations. Against measurements, the stiffness of stress-free cells in r²SCAN+rVV10 had errors of −16 to +14% (19 values) in AlN and its alloys."], "members": [{"member": "n = 0 (Al48N48)", "r²SCAN+rVV10": 384.0, "r²SCAN": 384.0, "PBEsol": 354.0, "LDA": 371.0, "HSE06": 381.0}, {"member": "n = 6 (Al36Mg6Hf6N48)", "r²SCAN+rVV10": 270.0, "r²SCAN": 272.0, "PBEsol": 247.0, "LDA": 256.0, "HSE06": 266.0}, {"member": "n = 12 (Al24Mg12Hf12N48)", "r²SCAN+rVV10": 176.0, "r²SCAN": 179.0, "PBEsol": 154.0, "LDA": 157.0, "HSE06": 173.0}], "agreement": {"margin": 1.5, "all methods": {"on_each_member's_sign": {"agree": 3, "disagree": 0}, "on_each_pair's_order": {"agree": 3, "disagree": 0}}, "r²SCAN against r²SCAN+rVV10": {"on_each_member's_sign": {"agree": 3, "disagree": 0}, "on_each_pair's_order": {"agree": 3, "disagree": 0}, "mean_difference": 1.67, "mean_absolute_difference_as_percent_of_the_mean_size": 0.6, "mean_absolute_difference_in_changes_between_members_as_percent_of_their_mean_size": 1.4}, "PBEsol against r²SCAN+rVV10": {"on_each_member's_sign": {"agree": 3, "disagree": 0}, "on_each_pair's_order": {"agree": 3, "disagree": 0}, "mean_difference": -25.0, "mean_absolute_difference_as_percent_of_the_mean_size": 9.0, "mean_absolute_difference_in_changes_between_members_as_percent_of_their_mean_size": 3.8}, "LDA against r²SCAN+rVV10": {"on_each_member's_sign": {"agree": 3, "disagree": 0}, "on_each_pair's_order": {"agree": 3, "disagree": 0}, "mean_difference": -15.3, "mean_absolute_difference_as_percent_of_the_mean_size": 5.5, "mean_absolute_difference_in_changes_between_members_as_percent_of_their_mean_size": 2.9}, "HSE06 against r²SCAN+rVV10": {"on_each_member's_sign": {"agree": 3, "disagree": 0}, "on_each_pair's_order": {"agree": 3, "disagree": 0}, "mean_difference": -3.33, "mean_absolute_difference_as_percent_of_the_mean_size": 1.2, "mean_absolute_difference_in_changes_between_members_as_percent_of_their_mean_size": 0.5}}}]}